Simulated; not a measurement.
{"formula": "C7H11ClCuN2O", "space_group": "P-1", "property": "band gap", "method": {"name": "HSE06, without phonons or spin–orbit coupling", "program": "dft", "known_error": "In our tests on nine magnetic oxides of copper, HSE06's gap was always wider than the measured one, by 1.4 eV on average."}, "notes": ["HSE06's band edges were sought on its k-mesh, at points where the ground state's bands lie at or near their edges, and where its own levels pointed to a narrower gap. So a place that symmetry doesn't fix is usually taken from those bands, and is only rough.", "Excitations within a partly filled d shell can absorb light far below this gap.", "Coordinates of k are in the reciprocal axes of the conventional cell.", "The remaining notes are on the crystal's structure and ground state.", "r²SCAN binds monovalent Cu in oxides too weakly against divalent Cu and the metal, by about 0.1 eV for each Cu atom in our test against measurement. So it makes Cu₂O unstable against CuO and Cu, though the real one is stable. r²SCAN binds monovalent Cu in halides too weakly against divalent Cu and the metal, by 0.3 to 0.5 eV for each Cu atom in our tests against measurement. So it makes the real CuCl, CuBr and CuI unstable, and halides with less Cu too stable.", "r²SCAN+rVV10 can choose the wrong magnetic order, or give one to a crystal that really has none."], "structure": {"cell": {"a": 4.147, "b": 8.169, "c": 12.891, "alpha": 81.28, "beta": 87.98, "gamma": 80.08}, "sites": [["N", "2i", 0.1153, 0.3752, 0.2385], ["N", "2i", 0.3096, 0.2227, 0.2394], ["H", "2i", 0.0065, 0.1801, 0.4749], ["H", "2i", 0.1287, 0.0996, 0.0668], ["H", "2i", 0.1433, 0.3971, 0.6022], ["H", "2i", 0.3982, 0.409, 0.7064], ["H", "2i", 0.2534, 0.048, 0.6562], ["H", "2i", 0.3302, 0.7245, 0.8705], ["H", "2i", 0.3564, 0.941, 0.8342], ["H", "2i", 0.458, 0.1612, 0.987], ["H", "2i", 0.4462, 0.9033, 0.4391], ["H", "2i", 0.4098, 0.8699, 0.3074], ["H", "2i", 0.4452, 0.5286, 0.5818], ["Cu", "2i", 0.0499, 0.536, 0.1101], ["C", "2i", 0.0298, 0.6261, 0.6668], ["C", "2i", 0.0788, 0.2195, 0.3951], ["C", "2i", 0.2674, 0.482, 0.6381], ["C", "2i", 0.2916, 0.1932, 0.0516], ["C", "2i", 0.2955, 0.1257, 0.3334], ["C", "2i", 0.4845, 0.9535, 0.3572], ["C", "2i", 0.5019, 0.1851, 0.147], ["O", "2i", 0.1127, 0.3564, 0.0248], ["Cl", "2i", 0.0852, 0.7696, 0.1722]], "relaxed_in": "r²SCAN+rVV10", "starting_structure": "a measured one from the Crystallography Open Database"}, "values": {"band_gap_eV": 3.85, "gap_type": "indirect, but nearly direct", "valence_top_at": "zone-boundary point k = (0.5, 0, 0)", "conduction_bottom_at": "zone-boundary point k = (0.5, 0.5, 0)", "least_direct_gap_eV": 3.88, "least_direct_gap_at": "near k = (−0.42, 0.19, 0.07)", "sizes_of_the_largest_moments_within_atomic_spheres_μB": {"Cu": 0.69}}, "ground_state": {"method": "r²SCAN+rVV10", "program": "dft", "energy_above_hull_meV_per_atom": 212, "band_gap_eV": 1.77, "magnetic_order": "antiferromagnetic"}, "notes_on_the_results": {"notes": ["The remaining notes are on the crystal's structure and ground state.", "Its volume ends 7% smaller than in the measured structure from which it began. The calculation leaves out thermal and zero-point expansion."]}, "run_times": {"this_property": ["HSE06 single point with band energies (46 atoms, 20 k-points, bands at 9 k-points, spin-polarised): 2.0 min on 16 vCPUs (AMD EPYC)."]}}